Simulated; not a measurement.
{"formula": "PbHSe", "space_group": "P2_1/c", "property": "orbital make-up of the electronic states", "method": {"name": "r²SCAN+rVV10, with Löwdin's projections of the states", "program": "our DFT code", "known_error": "In our tests on 61 crystals, our DFT code and VASP agreed within 0.05 eV on a centre and 1 point on a share nine times in ten, but another choice of orbitals often changes a share by 10 to 60% of itself, and typically moves a centre by 0.1 eV, or by 0.3 for an early metal's d and 0.7 for a metal's p."}, "notes": ["Our DFT code projects the states on free atoms' orbitals, made orthogonal by Löwdin's method, and our own script averages over energy, so counts and shares are approximate.", "A shell's centre is the mean energy of the middle 80% of its filled states, over all its element's atoms, and its marks are the means around their 10% and 90% points. Its count includes its share of the bonds, so a formally empty shell has one too.", "Energies are from the valence-band top, and states are counted down to −12 eV, or −17 for Pb 6s, Pb 6p and Se 4p. A shell may have gaps between its marks, so its centre is a mean and needn't be a level. Weight in a distant band can pull a mark far out, and the centre too.", "The shares of the highest filled and the lowest empty state are means over any states that are degenerate with them. Those within 0.3 eV can differ, since a flatter band nearby can outweigh that state.", "The rest of the states lies in shells that aren't named, such as most elements' outer s, or in no orbital, as between the atoms.", "These states are calculated without spin–orbit coupling, which would split Pb 6p and Se 4p.", "The remaining notes are on the crystal's structure and ground state.", "Without spin–orbit coupling, the gap in r²SCAN+rVV10 of a compound of Pb, Bi or Po can be far wider than the real one, as it is in PbTe and Bi₂Te₃.", "With spin–orbit coupling a gap in r²SCAN+rVV10 is usually too narrow, so it needn't be nearer the real one than the gap without."], "structure": {"cell": {"a": 8.574, "b": 4.354, "c": 8.711, "beta": 90.17}, "sites": [["Pb", "4e", 0.1662, 0.2488, 0.3748], ["H", "4e", 0.4685, 0.5422, 0.5211], ["Se", "4e", 0.1598, 0.7495, 0.1251]], "relaxed_in": "r²SCAN+rVV10", "starting_structure": "a calculated one from the Alexandria database"}, "values": {"filled_shells": {"Pb 6s": {"electrons_per_atom": 1.9, "centre_eV": -7.22, "lower_mark_eV": -9.3, "upper_mark_eV": -1.8}, "Pb 6p": {"electrons_per_atom": 1.6, "centre_eV": null, "lower_mark_eV": null, "upper_mark_eV": -1.1}, "H 1s": {"electrons_per_atom": 1.0, "centre_eV": -6.31, "lower_mark_eV": -6.8, "upper_mark_eV": -5.8}, "Se 4p": {"electrons_per_atom": 4.6, "centre_eV": -1.93, "lower_mark_eV": -5.0, "upper_mark_eV": -0.5}}, "shares_within_0.3_eV_of_the_valence_band_top_percent": {"Se 4p": 71, "Pb 6s": 18, "Pb 6p": 9, "the rest": 2}, "shares_within_0.3_eV_of_the_conduction_band_bottom_percent": {"Pb 6p": 75, "Se 4p": 6, "Pb 6s": 1, "the rest": 18}, "shares_of_the_highest_filled_state_percent": {"Se 4p": 74, "Pb 6s": 21, "Pb 6p": 4, "the rest": 2}, "shares_of_the_lowest_empty_state_percent": {"Pb 6p": 77, "Se 4p": 3, "the rest": 19}}, "ground_state": {"method": "r²SCAN+rVV10", "program": "our DFT code", "energy_above_hull_meV_per_atom": 85, "magnetic_order": "none"}, "notes_on_the_results": {"notes": ["Part of Pb 6p lies far down, among the s bands, which pull its lower mark down to −11.7 eV, and can pull its centre too, which comes out at −3.30 eV, so neither is given as a value."]}, "run_times": {"this_property": ["Our DFT code, r²SCAN+rVV10 single point with density of states (12 atoms, 54 k-points, 637-point k-mesh for the density of states): 50 s on 16 vCPUs (Intel Xeon)."]}}